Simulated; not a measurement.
{"formula": "Tl5Br2Cl3", "space_group": "C2/m", "property": "band gap", "method": {"name": "HSE06, without phonons or spin–orbit coupling, but for the values that name the coupling", "program": "dft", "known_error": "In our tests on ten halides of Tl or Pb, HSE06 without spin–orbit coupling missed the measured gap by 0.3 eV on average, either way."}, "notes": ["The change that spin–orbit coupling makes to the gap is from HSE06 made self-consistent with it.", "In our tests on five halides of Tl or Pb, HSE06's gap with the coupling was 0.4 to 1.0 eV narrower than the measured one.", "Coordinates of k are in the reciprocal axes of the conventional cell."], "values": {"band_gap_eV": 2.83, "gap_type": "indirect", "valence_top_at": "zone-boundary point k = (1, 0, −0.5)", "conduction_bottom_at": "zone-boundary point k = (0, 0, 0.5)", "least_direct_gap_eV": 2.88, "least_direct_gap_at": "zone-boundary point k = (1, 0, −0.5)", "band_gap_with_spin_orbit_eV": 2.63, "gap_type_with_spin_orbit": "indirect, but nearly direct", "least_direct_gap_with_spin_orbit_eV": 2.66}, "structure": {"cell": {"a": 16.414, "b": 4.39, "c": 11.535, "beta": 126.65}, "sites": [["Tl", "2a", 0, 0, 0], ["Tl", "4i", 0.0996, 0, 0.4222], ["Tl", "4i", 0.2872, 0, 0.1992], ["Br", "4i", 0.3498, 0, 0.7404], ["Cl", "2d", 0, 0.5, 0.5], ["Cl", "4i", 0.1156, 0, 0.8617]], "relaxed_in": "r²SCAN+rVV10", "starting_structure": "a calculated one from the Alexandria database"}, "ground_state": {"method": "r²SCAN+rVV10", "program": "dft", "energy_above_hull_meV_per_atom": 47, "band_gap_eV": 2.43, "band_gap_with_spin_orbit_eV": 2.22, "magnetic_order": "none"}, "run_times": {"this_property": ["HSE06 single point with band energies, 2 runs (10 atoms): 16 s (24 k-points, bands at 2 k-points) and 24 s (36 k-points, bands at 7 k-points) on 16 vCPUs (AMD EPYC).", "HSE06+SOC single point with band energies (10 atoms, 24 k-points, bands at 2 k-points): 98 s on 16 vCPUs (AMD EPYC).", "Together these used 37 vCPU-minutes."]}}